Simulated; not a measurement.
{"formula": "YCu2GaAl", "space_group": "P4/nmm", "property": "optical response and colour of a metal", "method": {"name": "r²SCAN", "program": "dft", "known_error": "In our tests on 21 metals, its reflectance near 633 nm missed the measured one by 4 percentage points in the median, but by 19 to 28 in copper, TiN and AuAl₂, and in an earlier test by 38 in VN."}, "notes": ["The spectrum is that of independent particles, without local fields or spin–orbit coupling. The free electrons' damping isn't calculated, but taken as 0.1 eV. The transitions between bands are smeared by 0.1 eV, and their lifetimes, which would smooth peaks and dips, are left out.", "A reflectance is a flat surface's at normal incidence, and the colour is that of its mirror reflection in daylight. They and ε are means over polarisations. The film is free-standing and has that mean ε, and the sunlight is AM1.5G. The sphere is far smaller than the wavelength, and a value for a range is a mean over photon energy. The dip is the lowest clear local minimum from 390 to 750 nm, and its place is only rough.", "r²SCAN puts the filled d bands of Cu too high, so any transitions from them begin too low, in a true metal by some tenths of an eV.", "The lowest plasmon is taken as the first energy at which ε₁ rises through zero with an ε₂ under 2, or under 5 if that zero is sharp. The strongest peak of energy loss can lie far higher. Over 8 eV ε₁ often grazes zero, so the plasmon can be many eV wide, and another zero could have counted. Its energy hasn't been tested against measurement."], "values": {"unscreened_plasma_energy_of_free_electrons_eV": 5.99, "polarisation_of_plasmon_and_onset": "none, as they are those of the mean ε", "lowest_plasmon_eV": 14.26, "interband_onset_eV": null, "reflectance_percent": {"450 nm": 45, "550 nm": 42, "633 nm": 66, "650 nm": 69}, "permittivity_at_633_nm": {"ε1": -8.1, "ε2": 7.9}, "dip_in_reflectance": {"wavelength_nm": 530, "reflectance_percent": 40}, "interband_ε2": {"0.5 eV": 53, "0.75 eV": 35, "1 eV": 24, "1.25 eV": 22, "1.5 eV": 19, "2 eV": 7.1, "3 eV": 9.2, "5 eV": 8.5}, "plasmonic_quality_−ε1/ε2_at_633_nm": 1.0, "colour_CIELAB": {"L*": 75, "a*": 15, "b*": 3, "C*": 16}, "sunlight_absorbed_by_an_opaque_piece_percent": 34, "daylight_through_a_10_nm_film_percent": 45, "width_of_hyperbolic_range_eV": 0.0, "absorption_of_a_small_sphere_in_water_um2_per_um3": {"400 to 700 nm": 25, "700 to 1350 nm": 4.3}, "mean_interband_ε2_from_800_to_2500_nm": 29}, "structure": {"origin_choice": 2, "cell": {"a": 4.084, "c": 10.141}, "sites": [["Y", "2c", 0.25, 0.25, 0.2439], ["Cu", "2a", 0.75, 0.25, 0], ["Cu", "2c", 0.25, 0.25, 0.6361], ["Ga", "2c", 0.25, 0.25, 0.8706], ["Al", "2b", 0.75, 0.25, 0.5]], "relaxed_in": "r²SCAN", "starting_structure": "a calculated one from the Open Quantum Materials Database"}, "ground_state": {"method": "r²SCAN", "program": "dft", "energy_above_hull_meV_per_atom": 13, "magnetic_order": "none"}, "notes_on_the_results": {"notes": ["The mean ε₁ first rises through zero at 2.33 eV, but with an ε₂ of 8.9 that is too damped to count as a plasmon. The lowest zero that is sharp, or has little loss, is the plasmon at 14.26 eV.", "Up to 8 eV, the mean ε₂ of the transitions between bands has local peaks of 11 at 2.6 eV and 12 at 4.0 eV. It is already over 1 at 0.3 eV, the lowest energy that is looked at, so no onset is given. A clear window, in which it stays under 1 just above the plasmon, is looked for only where the plasmon lies under 5 eV.", "At 633 nm, depending on the polarisation, it reflects 65% across c and 68% along c, a contrast of 3 points.", "Between 0.5 and 5 eV, a small sphere of it in water absorbs with its most prominent peak at 2.16 eV, where its cross-section for each volume is 34 μm² per μm³ and ε is −4.0 + 5.6i for the polarisation that absorbs most. By 5 eV that cross-section has risen further, to 62. The sphere's plasmon needs ε₁ near −3.5 and a small ε₂.", "From 2.40 eV to 3.16 eV, ε₁ is negative for one polarisation and positive for another, and that is the widest of several such stretches. But to count as hyperbolic it has to be larger in size than ε₂ in both, and no such range is 0.05 eV wide. Within that stretch it comes nearest at 2.65 eV, where ε is −2.3 + 11i across c and 2.0 + 10i along c."]}, "run_times": {"this_property": ["r²SCAN single point with independent-particle optics (10 atoms, 384 k-points, 192-point k-mesh for the optics, 129 bands, k·p interpolation between the k-points): 73 s on 4 vCPUs (AMD EPYC)."]}}